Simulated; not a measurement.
{"formula": "HfZr3Pt2", "space_group": "P4mm", "property": "plasma frequency and Fermi velocity", "method": {"name": "r²SCAN", "program": "The DFT code and BoltzTraP2 26.3.1", "known_error": "In our tests on 28 metals, its plasma frequencies missed the measured ones by 13% in the median and were mostly too high, most of all in the magnets Fe and FeSn, at 1.7 and 2.6 times the measured."}, "notes": ["BoltzTraP2 interpolated the bands from 424 irreducible k-points. The sums over the Fermi surface are at 300 K, without spin–orbit coupling. The plasma frequency is Drude's, unscreened. All electrons are taken to have one mean free path λ, which isn't calculated. Correlations that make electrons heavier are left out."], "structure": {"cell": {"a": 3.355, "c": 10.535}, "sites": [["Hf", "1a", 0, 0, 0], ["Zr", "1a", 0, 0, 0.3104], ["Zr", "1b", 0.5, 0.5, 0.4998], ["Zr", "1b", 0.5, 0.5, 0.8138], ["Pt", "1a", 0, 0, 0.6549], ["Pt", "1b", 0.5, 0.5, 0.1511]], "relaxed_in": "r²SCAN", "starting_structure": "a calculated one from the Open Quantum Materials Database"}, "values": {"plasma_frequency_eV": 4.95, "rms_fermi_velocity_1e5_m_per_s": 6.27, "resistivity_times_mean_free_path_1e-16_ohm_m2": 12.9, "lowest_plasma_frequency_eV": 4.42, "highest_plasma_frequency_eV": 5.2, "resistivity_times_mean_free_path_along_best_axis_1e-16_ohm_m2": 11.8, "resistivity_times_mean_free_path_along_worst_axis_1e-16_ohm_m2": 15.7}, "ground_state": {"method": "r²SCAN", "program": "dft", "energy_above_hull_meV_per_atom": 49, "magnetic_order": "none"}, "notes_on_the_results": {"notes": ["The plasma frequency is 5.20 eV in the ab plane and 4.42 along c, with a root mean square of 4.95. On their own k-mesh, these sums have 0.47 states per eV and atom at the Fermi level.", "The resistivity times λ is 11.8 × 10⁻¹⁶ Ω m² in the ab plane and 15.7 along c, with a harmonic mean of 12.9."]}, "run_times": {"this_property": ["r²SCAN single point with band energies, 2 runs (6 atoms, 392 k-points): 18 s (bands at 72 k-points) and 31 s (bands at 180 k-points) on 4 vCPUs (AMD EPYC).", "r²SCAN single point with band energies, 3 runs (6 atoms, 392 k-points): from 15 s (bands at 320 k-points) to 18 s (bands at 424 k-points) on 16 vCPUs (AMD EPYC), summing to 50 s.", "BoltzTraP2, band interpolation and Boltzmann transport, 3 runs (6 atoms, 5 bands): from 5 s (72 irreducible k-points) to 5 s (424 irreducible k-points) on 4 vCPUs (Intel Xeon), summing to 15 s.", "Together these used 18 vCPU-minutes."]}}